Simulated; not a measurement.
{"formula": "CsIO3", "space_group": "R3m", "property": "relaxed structure and ground state", "method": {"name": "r²SCAN+rVV10", "program": "dft", "spin_orbit_shift_from": {"band gap": "r²SCAN+rVV10+SOC", "formation energy": "r²SCAN+rVV10+SOC"}, "in_general": "The crystal is relaxed with density functional theory in a plane-wave PAW code, using r²SCAN+rVV10, with spin. That is r²SCAN, a meta-GGA functional, with the nonlocal rVV10 term for dispersion forces. DFT starts from a learned potential's guess (PET-MAD or PET-OMat) where that lies near the starting structure, and from the starting structure too where the guess goes far. A few collinear magnetic orders are tried wherever a moment survives, and the relaxation keeps the starting symmetry unless such an order lowers it. All this is at 0 K, for perfectly ordered crystals, without zero-point energy, spin–orbit coupling or a Hubbard U."}, "structure": {"cell": {"a": 6.548, "c": 7.966}, "sites": [["Cs", "3a", 0, 0, 0], ["I", "3a", 0, 0, 0.4827], ["O", "9b", 0.1413, 0.8587, 0.3757]], "relaxed_in": "r²SCAN+rVV10", "starting_structure": "a calculated one from the Open Quantum Materials Database", "before_relaxation": {"space_group": "R3m", "cell": {"a": 6.53, "c": 8.004}, "sites": [["Cs", "3a", 0, 0, 0], ["I", "3a", 0, 0, 0.4803], ["O", "9b", 0.1435, 0.8565, 0.373]]}}, "values": {"volume_Å3_per_atom": 19.72, "density_g_per_cm3": 5.18, "formation_energy_eV_per_atom": -1.091, "cohesive_energy_eV_per_atom": 3.25, "band_gap_eV": 3.32, "least_direct_gap_eV": 3.32, "formation_energy_with_spin_orbit_eV_per_atom": -1.078, "band_gap_with_spin_orbit_eV": 3.11, "magnetic_order": "none"}, "notes_on_the_results": {"notes": ["Relaxed CsIO₃: space group R3m, 5 atoms in the primitive cell, 19.72 Å³ per atom, 5.18 g/cm³", "Neighbours: Cs has 12 O (3 at 3.18, 6 at 3.30 and 3 at 3.40 Å) [CsO₁₂ cuboctahedron]. I has 3 O at 1.82 Å [IO₃ trigonal pyramid]. O has 1 I at 1.82 Å and 4 Cs (1 at 3.18, 2 at 3.30 and 1 at 3.40 Å).", "Formation energy: −1.091 eV per atom, from bcc Cs (space group Im-3m), solid I₂ (space group Cmce) and O₂ molecules.", "Magnetism: no moments survive from a start with parallel spins.", "Band gap (r²SCAN+rVV10): 3.32 eV, direct, at the zone-boundary point k = (0, 1, 0.5). Here k is in the reciprocal axes of the conventional cell.", "Band gap in r²SCAN+rVV10, with spin–orbit coupling: 3.11 eV, against 3.32 eV without it. With it the gap is direct, or nearly so.", "In r²SCAN+rVV10 the coupling raises the formation energy by 0.013 eV per atom, to −1.078."]}, "run_times": {"this_calculation": ["r²SCAN+rVV10 single point, 3 runs (5 atoms): from 5 s (54 k-points) to 10 s (500 k-points) on 4 vCPUs, summing to 21 s.", "r²SCAN+rVV10 relaxation (5 atoms, 108 k-points, 7 steps): 17 s on 4 vCPUs (Intel Xeon).", "r²SCAN+rVV10 single point with band energies, 2 runs (5 atoms, 108 k-points): 9 s (bands at 17 k-points) and 12 s (bands at 104 k-points) on 4 vCPUs.", "r²SCAN+rVV10+SOC single point with band energies (5 atoms, 54 k-points, bands at 8 k-points): 9 s on 4 vCPUs (Intel Xeon).", "r²SCAN+rVV10+SOC single point with band energies (5 atoms, 54 k-points, with a search for the band edges over many further k-points): 7 s on 16 vCPUs (AMD EPYC).", "Together these used 6.4 vCPU-minutes."]}}